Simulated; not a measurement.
{"formula": "TeS7Cl2", "space_group": "Pnma", "property": "orbital make-up of the electronic states", "method": {"name": "r²SCAN+rVV10, with Löwdin's projections of the states", "program": "our DFT code", "known_error": "In our tests on 61 crystals, our DFT code and VASP agreed within 0.05 eV on a centre and 1 point on a share nine times in ten, but another choice of orbitals often changes a share by 10 to 60% of itself, and typically moves a centre by 0.1 eV, or by 0.3 for an early metal's d and 0.7 for a metal's p."}, "notes": ["Our DFT code projects the states on free atoms' orbitals, made orthogonal by Löwdin's method, and our own script averages over energy, so counts and shares are approximate.", "A shell's centre is the mean energy of the middle 80% of its filled states, over all its element's atoms, and its marks are the means around their 10% and 90% points. Its count includes its share of the bonds, so a formally empty shell has one too.", "Energies are from the valence-band top, and states are counted down to −17 eV. A shell may have gaps between its marks, so its centre is a mean and needn't be a level. Weight in a distant band can pull a mark far out, and the centre too.", "The shares of the highest filled and the lowest empty state are means over any states that are degenerate with them. Those within 0.3 eV can differ, since a flatter band nearby can outweigh that state.", "The rest of the states lies in shells that aren't named, such as most elements' outer s, or in no orbital, as between the atoms.", "These states are calculated without spin–orbit coupling, which would split Te 5p.", "The remaining notes are on the crystal's structure and ground state.", "In a crystal of molecules, the gap in r²SCAN+rVV10 was typically 35 to 45% narrower than by G₀W₀ in our tests."], "caution": "The crystal's structure or ground state is in some doubt; see the notes after the results.", "values": {"filled_shells": {"Te 5s": {"electrons_per_atom": 1.9, "centre_eV": -11.02, "lower_mark_eV": -15.7, "upper_mark_eV": -3.6}, "Te 5p": {"electrons_per_atom": 3.1, "centre_eV": null, "lower_mark_eV": null, "upper_mark_eV": -0.6}, "S 3p": {"electrons_per_atom": 4.1, "centre_eV": null, "lower_mark_eV": null, "upper_mark_eV": -0.4}, "Cl 3p": {"electrons_per_atom": 5.4, "centre_eV": -2.24, "lower_mark_eV": -4.8, "upper_mark_eV": -1.2}}, "shares_within_0.3_eV_of_the_valence_band_top_percent": {"S 3p": 85, "Cl 3p": 5, "Te 5p": 4, "the rest": 6}, "shares_within_0.3_eV_of_the_conduction_band_bottom_percent": {"S 3p": 46, "Te 5p": 34, "Cl 3p": 5, "Te 5s": 2, "the rest": 12}, "shares_of_the_highest_filled_state_percent": {"S 3p": 78, "Te 5p": 11, "Cl 3p": 1, "the rest": 10}, "shares_of_the_lowest_empty_state_percent": {"S 3p": 47, "Te 5p": 30, "Cl 3p": 5, "Te 5s": 4, "the rest": 14}}, "structure": {"cell": {"a": 8.918, "b": 8.81, "c": 13.397}, "sites": [["Te", "4c", 0.1759, 0.25, 0.0961], ["S", "4c", 0.2459, 0.25, 0.7322], ["S", "8d", 0.1399, 0.564, 0.2845], ["S", "8d", 0.1757, 0.534, 0.5289], ["S", "8d", 0.2379, 0.5375, 0.8986], ["Cl", "4c", 0.0051, 0.25, 0.9555], ["Cl", "4c", 0.4051, 0.25, 0.2092]], "relaxed_in": "r²SCAN+rVV10", "starting_structure": "a calculated one from the Materials Project"}, "ground_state": {"method": "r²SCAN+rVV10", "program": "our DFT code", "energy_above_hull_meV_per_atom": 0, "magnetic_order": "none"}, "notes_on_the_results": {"notes": ["Part of Te 5p lies far down, among the s bands, which pull its lower mark down to −11.5 eV, and can pull its centre too, which comes out at −4.28 eV, so neither is given as a value.", "Part of S 3p lies far down, among the s bands, which pull its lower mark down to −8.8 eV, and can pull its centre too, which comes out at −3.02 eV, so neither is given as a value.", "The remaining notes are on the crystal's structure and ground state.", "Learned potentials relaxed some other structures of this formula and put them higher, and DFT didn't calculate them, so one may still be lower."]}, "run_times": {"this_property": ["Our DFT code, r²SCAN+rVV10 single point with density of states (40 atoms, 3×3×3 k-mesh, 245-point k-mesh for the density of states): 84 s on 16 vCPUs (AMD EPYC)."]}}